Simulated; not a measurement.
{"formula": "Cm5O4(SeO3)2Cl3", "space_group": "C2/m", "property": "electric field gradients and quadrupole couplings", "method": {"name": "r²SCAN", "program": "dft", "known_error": "In our tests on 74 crystals, none a known magnet or with a U, 83 quadrupole couplings lay typically 10% from the measured ones, but small ones can be far off, and in four salts with nearly degenerate d orbitals Fe's Mössbauer splittings were mostly 1.6 to 3 times too large."}, "notes": ["The gradients are for atoms at rest. Vzz is the tensor's principal value of largest size. A coupling is the size of eQVzz/h, for the isotope's tabulated quadrupole moment Q (Stone, IAEA, INDC(NDS)-0833, 2021). A site's number counts its element's sites in the structure's order.", "Spin–orbit coupling is left out, which can move the gradients at and beside Cm. In our tests it moved some heavy elements' by next to nothing, and Bi's in Bi₂Se₃ by over half.", "The gradients are those of the magnetic state, whose order, uneven filling of the orbitals or slight distortion can give a site a gradient or an asymmetry that the structure's symmetry forbids. Where it makes a site's atoms differ, the largest is given. An NQR line leaves out the hyperfine field of that order, which would split it.", "The remaining notes are on the crystal's structure and ground state.", "Nearly all the compounds of Cm from which the hull is built are copies of like elements' compounds, so a missing competing phase is likelier than usual.", "The gap in r²SCAN is typically 20 to 30% too narrow, by our tests.", "With spin–orbit coupling a gap in r²SCAN is usually too narrow, so it needn't be nearer the real one than the gap without.", "r²SCAN can choose the wrong magnetic order, or give one to a crystal that really has none."], "caution": "The crystal's structure or ground state is in some doubt; see the notes after the results.", "structure": {"cell": {"a": 12.607, "b": 5.552, "c": 9.972, "beta": 89.78}, "sites": [["Cm", "2a", 0, 0, 0], ["Cm", "4i", 0.2901, 0, 0.8919], ["Cm", "4i", 0.3955, 0, 0.2411], ["Se", "4i", 0.0876, 0, 0.3148], ["Cl", "2d", 0, 0.5, 0.5], ["Cl", "4i", 0.1661, 0, 0.6463], ["O", "4i", 0.2169, 0, 0.2783], ["O", "8j", 0.0515, 0.2344, 0.2081], ["O", "8j", 0.146, 0.2552, 0.94]], "relaxed_in": "r²SCAN", "starting_structure": "a guess, made by putting other elements into another crystal's structure, with its cell estimated from like compounds, by learned potentials and a fit to DFT's volumes"}, "values": {"sites": {"Cm1": {"Vzz_1e21_V_per_m2": null}, "Cm2": {"Vzz_1e21_V_per_m2": null}, "Cm3": {"Vzz_1e21_V_per_m2": null}, "Se": {"Vzz_1e21_V_per_m2": -36.1, "asymmetry": 0.1}, "Cl1": {"Vzz_1e21_V_per_m2": 5.33, "asymmetry": 0.05, "Vzz_axis": "towards a neighbouring Cm", "isotope": "35Cl", "quadrupole_coupling_size_MHz": 10.5, "highest_NQR_line_MHz": 5.27}, "Cl2": {"Vzz_1e21_V_per_m2": -2.35, "asymmetry": 0.72, "Vzz_axis": "at 69° to its shortest bond (to Cm)", "isotope": "35Cl", "quadrupole_coupling_size_MHz": 4.64, "highest_NQR_line_MHz": 2.51}, "O1": {"Vzz_1e21_V_per_m2": 13.8, "asymmetry": 0.13, "isotope": "17O", "quadrupole_coupling_size_MHz": 8.55, "highest_NQR_line_MHz": 2.56}, "O2": {"Vzz_1e21_V_per_m2": 13.3, "asymmetry": 0.06, "isotope": "17O", "quadrupole_coupling_size_MHz": 8.24, "highest_NQR_line_MHz": 2.47}, "O3": {"Vzz_1e21_V_per_m2": -1.41, "asymmetry": 0.51, "isotope": "17O", "quadrupole_coupling_size_MHz": 0.875, "highest_NQR_line_MHz": 0.251}}}, "ground_state": {"method": "r²SCAN", "program": "dft", "energy_above_hull_meV_per_atom": 3, "magnetic_order": "antiferromagnetic", "kind_of_order_is_decided_in_this_method": false}, "notes_on_the_results": {"notes": ["In 10²¹ V/m², Vzz comes out as −38.0 (asymmetry 0.54) at Cm1, −24.4 (asymmetry 0.77) at Cm2 and −32.1 (asymmetry 0.17) at Cm3. That isn't given as a value, since the f shell may be partly filled, and this calculation can't be relied on for which of its orbitals are filled.", "By Löwdin's projections, Cl1's p orbital along the axis of Vzz holds 1.77 electrons, and the two across it 1.89 each on average; Cl2's p orbital along the axis of Vzz holds 1.87 electrons, and the two across it 1.82 each on average. These counts move charge from anions to cations, so they compare only between sites with like neighbours, and to about 0.03 electron. In our tests an imbalance of under 0.2 electron followed the gradient poorly.", "The remaining notes are on the crystal's structure and ground state.", "The magnetic order is undecided, since the lowest states are too close to rank with confidence.", "The gap depends on the order: in r²SCAN and on the same k-points, another state, with a net moment of 7.0 μB per formula unit, has a gap that is 0.15 eV narrower.", "The ground state's band edges weren't searched for again with spin–orbit coupling, so its gap with that may be too wide."]}, "run_times": {"this_property": ["r²SCAN single point with electric field gradients (40 atoms, 60 k-points, spin-polarised): 89 s on 16 vCPUs (Intel Xeon).", "r²SCAN single point (40 atoms, 60 k-points, spin-polarised): 2.9 min on 16 vCPUs (Intel Xeon).", "Together these used 70 vCPU-minutes."]}}